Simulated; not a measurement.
{"formula": "Si3N4", "crystal": "β-Si3N4", "space_group": "P6_3/m", "property": "how much a point defect lowers the lattice thermal conductivity", "of": {"defect": "Mg on Si's site", "site": "6h (0.1754, 0.406, 0.25)", "charge": -2, "unpaired_electrons": 0, "guest's_distance_from_that_site_in_r²SCAN_Å": 0.07, "masses_amu": {"Mg": 24.3, "Si": 28.1}, "1e20_per_cm3_as_percent_of_the_atoms": 0.1}, "series": ["Defects on Si's site in β-Si3N4, at a charge of −2, as scatterers of heat", "Mg on Si's site in β-Si3N4, at each charge, as a scatterer of heat", "Mg on Si's site in different crystals, at a charge of −2, as a scatterer of heat"], "method": {"programs": "VASP 6.6.1 for the forces, phono3py 4.13 for three-phonon scattering and the Boltzmann equation, FourPhonon 1.3 for four-phonon scattering, and our own scripts for the sum over the three lowest branches, isotope scattering (by Tamura's formula), relaxations, force constants and T-matrix", "steps": ["The defect's spin and starting structure were taken from a separate search of ours in VASP, among several structures. By that search's energies in r²SCAN, set against HSE06's band edges, this is its stable charge for Fermi levels from 1.62 to 5.77 eV above the valence-band top, in a gap of 5.77 eV.", "It was relaxed in r²SCAN in supercells of 84 and 210 sites, and from r²SCAN's structure in HSE06 and in PBEsol in 84, each at that method's own lattice constants, in a uniform background charge. Its distances and stretching constants are given for the large supercell in r²SCAN, and for the small one in the other two.", "In each of those, force constants were calculated for the guest and its first neighbours, and for any far-moved or spin-bearing atoms and their neighbours, by moves of ±0.02 Å, with symmetry used for equivalent atoms. In r²SCAN's small supercell that was done for the nearest 17 atoms, out to about the second neighbours, and every method takes the outer ones' part from there. HSE06 and PBEsol take the change from the small supercell to the large one from r²SCAN. Further out, to about 9 Å, the change in the force constants comes from the defect's strain and the pure crystal's third-order constants.", "Each phonon's rate of scattering is the T-matrix's, which holds to all orders for one defect in an endless crystal (after Mingo and others, 2010). It's averaged over the defect's orientations, multiplied by the concentration, and added to the phonon's other rates. A rate that is given for a frequency is a weighted mean over the phonons within about 12% of it, each scaled to it as the fourth power (or within about 20% and as the square, for the pure crystal's). So near a sharp resonance it can be far from the rate at that very frequency. Mass and bonds interfere, so their separate parts don't add up to the whole. A resonance here is a frequency at which one scattering channel's phase shift rises through an odd multiple of π/2, where that channel scatters as strongly as it can. It may be sharp or very broad, and is counted only if the shift goes on by at least 0.1π before it falls back. The shifts are found with the crystal's spectrum smoothed over about 0.2% of its highest frequency, so a resonance that needs a sharper feature of that spectrum, such as a flat band's edge, isn't counted. In 200 tests on coarser grids of frequencies and wavevectors, 96% gave the same result within 3%. In the others the lowest resonance moved by up to 60%, or was found on only one grid.", "The pure crystal was relaxed in each method, at 0 K and with no thermal expansion. HSE06's was relaxed in r²SCAN with the hybrid's change in the forces and stress added, as found in a supercell of 84 atoms.", "Its harmonic force constants come from moving each atom by ±0.02 Å, in r²SCAN in a supercell of 210 atoms. HSE06's and PBEsol's are those, plus the method's own difference from r²SCAN in 84 atoms. Each supercell has one k-point, away from Γ, and a cutoff of 420 eV. The dipoles' long-range part has VASP's Born charges in PBEsol, and the electronic permittivity in r²SCAN from our DFT code. It's multiplied by 1.01 in HSE06 and 0.93 in PBEsol, as fitted to their distant force constants.", "Its third- and fourth-order constants were fitted to the forces in small, randomly shaken supercells, in r²SCAN and in PBEsol. HSE06 has no fit of its own. It takes r²SCAN's, with the third order multiplied by 1.01, the ratio of the two methods' cubic forces in one shaken supercell.", "The conductivity is the lattice's alone, with three-phonon, four-phonon and natural isotope scattering, and is a mean over directions unless one is named. Relaxation times were summed over a mesh of 1,701 wavevectors, except in the three lowest branches, which our own script summed over 6,000 distinct ones that crowd towards Γ. There the three- and four-phonon rates are interpolated, with the three-phonon ones near Γ calculated on meshes two and four times as fine. For longer waves than were calculated, both are taken to fall as the square of the frequency. What the full solution of the Boltzmann equation adds to the relaxation times' result was taken from a mesh of 275 wavevectors, and the tunnelling between branches was added."], "known_error": "This method missed our pass mark against measurements at 300 K. For 11 impurities that give few free carriers, r²SCAN's added thermal resistivity is typically off by a factor of 1.6, either way, where the mark was 1.5. The worst three are off by 2.5 to 3, and the conductivity itself typically by 22%. Of 21 pairs of their samples that differ clearly, 15 are in the right order. A twelfth impurity gave no result. It's much worse for dopants that give free carriers. For five in Si, 3C-SiC and GaN, the measured added resistivity is typically four times r²SCAN's, and can be far more, probably because the carriers' own scattering is left out. So these values aren't those of a crystal with that many free carriers. The change in the force constants is cut off beyond the nearest atoms, in every method alike. Against r²SCAN's own forces for a frozen sound wave, on ten dopants, that put the bonds' part of the scattering off by about 10% in the middle of the acoustic band, and by a typical factor of 1.5 (2.7 at worst) at the lowest frequencies tested, either way. Against published calculations of 12 defects, r²SCAN's added resistivity is within 40% for nine. For three shallow dopants it's about two to four times smaller than theirs, which we haven't explained."}, "results": {"r²SCAN": {"mean_conductivity_at_300_K_without_free_carriers_W_per_m_K": {"pure": 208, "1e17 per cm³": 208, "1e18 per cm³": 205, "1e19 per cm³": 182, "1e20 per cm³": 111, "1e21 per cm³": 48.1}, "defects_per_cm3_that_lower_it_by": {"a tenth": 7.5e+18, "half": 1.2e+20}, "with_1e20_defects_per_cm3": {"fall_at_300_K_percent": 47, "added_thermal_resistivity_at_300_K_m_K_per_kW": 4.2, "conductivity_at_300_K_with_part_of_the_scattering_W_per_m_K": {"the change of mass alone": 206, "the change of the bonds alone": 107}, "other_conductivities_W_per_m_K": {"across c, at 300 K": {"pure": 143, "with_defects": 85.7}, "along c, at 300 K": {"pure": 337, "with_defects": 160}, "at 200 K": {"pure": 395, "with_defects": 168}, "at 400 K": {"pure": 137, "with_defects": 83.8}, "at 600 K": {"pure": 80.8, "with_defects": 57.5}, "with boundaries that limit free paths to 20 nm, at 300 K": {"pure": 25.1, "with_defects": 18.0}, "with boundaries that limit free paths to 100 nm, at 300 K": {"pure": 66.8, "with_defects": 35.8}, "with boundaries that limit free paths to 1000 nm, at 300 K": {"pure": 143, "with_defects": 66.8}}, "below_which_half_of_the_heat_is_carried_by_relaxation_times_at_300_K": {"frequency_THz": {"pure": 5.0}, "free_path_nm": {"pure": 260}}, "mean_scattering_rates_of_phonons_at_300_K_per_ns": {"2 THz": {"by_the_defects": 0.66, "by_their_mass_alone": 0.0023, "by_their_bonds_alone": 0.68, "in_the_pure_crystal": 5.8}, "3 THz": {"by_the_defects": 8.8, "by_their_mass_alone": 0.016, "by_their_bonds_alone": 9.4, "in_the_pure_crystal": 13}, "4 THz": {"by_the_defects": 14, "by_their_mass_alone": 0.039, "by_their_bonds_alone": 16, "in_the_pure_crystal": 17}, "6 THz": {"by_the_defects": 140, "by_their_mass_alone": 0.25, "by_their_bonds_alone": 160, "in_the_pure_crystal": 37}, "8 THz": {"by_the_defects": 170, "by_their_mass_alone": 0.95, "by_their_bonds_alone": 170, "in_the_pure_crystal": 52}, "12 THz": {"by_the_defects": 120, "by_their_mass_alone": 1.4, "by_their_bonds_alone": 120, "in_the_pure_crystal": 86}}}, "lowest_resonance": {"frequency_THz": 6.7}, "the_guest's_neighbours": [{"to": "4 N", "distance_Å": 1.94, "stretching_constant_eV_per_Å2": 10.2}], "Si's_neighbours_in_the_pure_crystal": [{"to": "4 N", "distance_Å": 1.73, "stretching_constant_eV_per_Å2": 15.8}], "principal_stiffnesses_against_moving_that_atom_alone_eV_per_Å2": {"Mg": [15.9, 18.3, 21.5], "Si in the pure crystal": [33.6, 36.5, 38.8]}}, "HSE06": {"mean_conductivity_at_300_K_without_free_carriers_W_per_m_K": {"pure": 207, "1e17 per cm³": 207, "1e18 per cm³": 204, "1e19 per cm³": 181, "1e20 per cm³": 109, "1e21 per cm³": 47.6}, "defects_per_cm3_that_lower_it_by": {"a tenth": 7.3e+18, "half": 1.2e+20}, "with_1e20_defects_per_cm3": {"fall_at_300_K_percent": 47, "added_thermal_resistivity_at_300_K_m_K_per_kW": 4.3, "conductivity_at_300_K_with_part_of_the_scattering_W_per_m_K": {"the change of mass alone": 205, "the change of the bonds alone": 106}, "other_conductivities_W_per_m_K": {"across c, at 300 K": {"pure": 143, "with_defects": 85.0}, "along c, at 300 K": {"pure": 336, "with_defects": 158}, "at 200 K": {"pure": 391, "with_defects": 166}, "at 400 K": {"pure": 137, "with_defects": 83.3}, "at 600 K": {"pure": 81.0, "with_defects": 57.4}, "with boundaries that limit free paths to 20 nm, at 300 K": {"pure": 25.3, "with_defects": 18.1}, "with boundaries that limit free paths to 100 nm, at 300 K": {"pure": 67.2, "with_defects": 35.9}, "with boundaries that limit free paths to 1000 nm, at 300 K": {"pure": 143, "with_defects": 66.4}}, "below_which_half_of_the_heat_is_carried_by_relaxation_times_at_300_K": {"frequency_THz": {"pure": 5.0}, "free_path_nm": {"pure": 260}}, "mean_scattering_rates_of_phonons_at_300_K_per_ns": {"2 THz": {"by_the_defects": 0.66, "by_their_mass_alone": 0.0023, "by_their_bonds_alone": 0.67, "in_the_pure_crystal": 6.0}, "3 THz": {"by_the_defects": 8.8, "by_their_mass_alone": 0.016, "by_their_bonds_alone": 9.5, "in_the_pure_crystal": 13}, "4 THz": {"by_the_defects": 14, "by_their_mass_alone": 0.039, "by_their_bonds_alone": 16, "in_the_pure_crystal": 17}, "6 THz": {"by_the_defects": 140, "by_their_mass_alone": 0.25, "by_their_bonds_alone": 160, "in_the_pure_crystal": 37}, "8 THz": {"by_the_defects": 170, "by_their_mass_alone": 0.95, "by_their_bonds_alone": 170, "in_the_pure_crystal": 53}, "12 THz": {"by_the_defects": 120, "by_their_mass_alone": 1.4, "by_their_bonds_alone": 120, "in_the_pure_crystal": 86}}}, "lowest_resonance": {"frequency_THz": 6.6}, "the_guest's_neighbours": [{"to": "3 N", "distance_Å": 1.94, "stretching_constant_eV_per_Å2": 10.3}, {"to": "1 N", "distance_Å": 1.95, "stretching_constant_eV_per_Å2": 9.7}], "Si's_neighbours_in_the_pure_crystal": [{"to": "4 N", "distance_Å": 1.73, "stretching_constant_eV_per_Å2": 16.1}], "principal_stiffnesses_against_moving_that_atom_alone_eV_per_Å2": {"Mg": [15.6, 18.1, 21.2], "Si in the pure crystal": [33.9, 37.0, 39.3]}}, "PBEsol": {"mean_conductivity_at_300_K_without_free_carriers_W_per_m_K": {"pure": 165, "1e17 per cm³": 164, "1e18 per cm³": 162, "1e19 per cm³": 145, "1e20 per cm³": 87.9, "1e21 per cm³": 37.7}, "defects_per_cm3_that_lower_it_by": {"a tenth": 7.7e+18, "half": 1.2e+20}, "with_1e20_defects_per_cm3": {"fall_at_300_K_percent": 47, "added_thermal_resistivity_at_300_K_m_K_per_kW": 5.3, "conductivity_at_300_K_with_part_of_the_scattering_W_per_m_K": {"the change of mass alone": 164, "the change of the bonds alone": 85.2}, "other_conductivities_W_per_m_K": {"across c, at 300 K": {"pure": 113, "with_defects": 67.5}, "along c, at 300 K": {"pure": 267, "with_defects": 129}, "at 200 K": {"pure": 306, "with_defects": 130}, "at 400 K": {"pure": 110, "with_defects": 67.6}, "at 600 K": {"pure": 65.5, "with_defects": 46.8}, "with boundaries that limit free paths to 20 nm, at 300 K": {"pure": 23.3, "with_defects": 16.7}, "with boundaries that limit free paths to 100 nm, at 300 K": {"pure": 59.0, "with_defects": 32.1}, "with boundaries that limit free paths to 1000 nm, at 300 K": {"pure": 118, "with_defects": 56.6}}, "below_which_half_of_the_heat_is_carried_by_relaxation_times_at_300_K": {"frequency_THz": {"pure": 4.9}, "free_path_nm": {"pure": 210}}, "mean_scattering_rates_of_phonons_at_300_K_per_ns": {"2 THz": {"by_the_defects": 1.1, "by_their_mass_alone": 0.0028, "by_their_bonds_alone": 1.1, "in_the_pure_crystal": 7.8}, "3 THz": {"by_the_defects": 11, "by_their_mass_alone": 0.017, "by_their_bonds_alone": 12, "in_the_pure_crystal": 17}, "4 THz": {"by_the_defects": 19, "by_their_mass_alone": 0.042, "by_their_bonds_alone": 22, "in_the_pure_crystal": 21}, "6 THz": {"by_the_defects": 180, "by_their_mass_alone": 0.31, "by_their_bonds_alone": 190, "in_the_pure_crystal": 45}, "8 THz": {"by_the_defects": 160, "by_their_mass_alone": 1.0, "by_their_bonds_alone": 170, "in_the_pure_crystal": 66}, "12 THz": {"by_the_defects": 100, "by_their_mass_alone": 1.5, "by_their_bonds_alone": 110, "in_the_pure_crystal": 110}}}, "lowest_resonance": {"frequency_THz": 6.0}, "the_guest's_neighbours": [{"to": "3 N", "distance_Å": 1.94, "stretching_constant_eV_per_Å2": 10.1}, {"to": "1 N", "distance_Å": 1.95, "stretching_constant_eV_per_Å2": 9.4}], "Si's_neighbours_in_the_pure_crystal": [{"to": "4 N", "distance_Å": 1.74, "stretching_constant_eV_per_Å2": 15.6}], "principal_stiffnesses_against_moving_that_atom_alone_eV_per_Å2": {"Mg": [14.7, 17.4, 20.3], "Si in the pure crystal": [31.8, 35.1, 37.2]}}}, "agreement": "At 300 K, 1e20 of these defects per cm³ lower the mean conductivity by 47% in r²SCAN, 47% in HSE06 and 47% in PBEsol. So the methods roughly agree on the added resistivity, whose largest value is 1.25 times the smallest. Beside that of the Si that it replaces, the guest's mean stiffness is 49% lower in r²SCAN, 50% lower in HSE06 and 50% lower in PBEsol. In every method the change of the bonds alone scatters more than that of mass. The lowest resonance is at 6.7 THz in r²SCAN, 6.6 THz in HSE06 and 6.0 THz in PBEsol.", "structure": {"host": {"cell_in_Å": {"r²SCAN": {"a": 7.605, "c": 2.906}, "HSE06": {"a": 7.598, "c": 2.902}, "PBEsol": {"a": 7.626, "c": 2.911}}, "sites_in_r²SCAN": [["Si", "6h", 0.1754, 0.406, 0.25], ["N", "2c", 0.3333, 0.6667, 0.25], ["N", "6h", 0.3303, 0.299, 0.25]], "starting_structure": "a measured one from the Crystallography Open Database"}, "the_guest's_place_in_r²SCAN_as_fractions_of_the_cell": [0.167, 0.407, 0.25], "nearby_atoms_in_r²SCAN_in_Å_from_the_guest_with_x_along_a_and_y_in_the_plane_of_a_and_b": [["Mg", 0.0, 0.0, 0.0], ["N", 0.31, 1.92, 0.0], ["N", -0.87, -0.53, 1.65], ["N", -0.87, -0.53, -1.65], ["N", 1.79, -0.77, 0.0], ["Si", 0.05, -0.03, -2.92], ["Si", 0.05, -0.03, 2.92], ["Si", -1.09, 2.78, 0.0], ["Si", -2.17, -1.53, 1.49], ["N", -2.5, 1.73, 0.0], ["Si", -2.17, -1.53, -1.49], ["Si", 1.87, 2.43, 0.0], ["Si", 2.5, -1.17, 1.44], ["Si", 2.5, -1.17, -1.44], ["N", -2.14, -2.46, 0.0]]}, "notes": {"on all the methods": ["These values are for this defect alone, spread at random, with no clusters or precipitates. The higher concentrations may be far more than the crystal can dissolve.", "A charged defect comes with free carriers or with other defects that balance its charge, and their own scattering is left out, as is any heat that carriers conduct. For a shallow dopant, the free carriers can scatter more than the dopant does.", "The charge's pull on the ions is included only within the supercell. In 16 tests in r²SCAN, carrying it on to 11 Å by Coulomb's law typically raised the added resistivity by about 10% (from −4 to +21%), so it's probably a little low here, unless other charges screen that pull. The rates at the lowest frequencies typically rose by half, and at most nearly threefold, while some others fell. In 56 more tests it moved the lowest resonance by over 10% in about a tenth, and at most by a factor of two.", "In r²SCAN the defect has less symmetry in the small supercell than in the large one. So where HSE06 and PBEsol split neighbours or stiffnesses that are alike in r²SCAN, that's probably their small supercell's doing.", "Spin–orbit coupling is left out.", "In r²SCAN, the added resistivity at 1e20 per cm³ changes by 0.99% without the finest mesh of wavevectors, by relaxation times, and by 2.8% if the second neighbours' own force constants come from the strain alone.", "Our conductivity of pure β-Si3N4 is about twice the measured one in r²SCAN and HSE06, and 1.5 times in PBEsol. Li and others (1999) found 69 W/(m K) across c and 180 along it, in single grains of a ceramic, and Tatsumi, Togo and Tanaka (arXiv:1612.08480), who quote that, calculated nearly the same. We haven't explained the gap, though fresh force constants in PBEsol gave our own value again within 5%. So our conductivities, and the shares by which defects lower them, may be much too high.", "The pure crystal's own force constants and scattering rates were calculated once beforehand, in 600 core-hours, which the runs below leave out.", "VASP prints its BRMIX warning once in a charged cell's first, rough run, since that starts from neutral atoms' density. That one is harmless."]}, "run_times": ["r²SCAN relaxation in VASP (84 atoms): 313 s on 16 vCPUs (AMD EPYC).", "r²SCAN force constants in VASP, 3 runs (84 atoms): 806 to 2,501 s each on 16 vCPUs (AMD EPYC).", "the change in the force constants, and the supercell's stability, 4 runs: 1 to 2 s each on 4 vCPUs (AMD EPYC, Intel Xeon).", "r²SCAN relaxation in VASP (210 atoms): 598 s on 32 vCPUs (Intel Xeon).", "r²SCAN force constants in VASP, 4 runs (210 atoms): 770 to 2,095 s each on 32 vCPUs (AMD EPYC, Intel Xeon).", "the T-matrix, and the Boltzmann equation in phono3py, 3 runs: 144 to 242 s each on 16 vCPUs (AMD EPYC, Intel Xeon).", "the scattering's phase shifts, for any resonances, 3 runs: 62 to 80 s each on 16 vCPUs (AMD EPYC, Intel Xeon).", "HSE06 relaxation in VASP (84 atoms): 404 s on 16 vCPUs (Intel Xeon).", "HSE06 force constants in VASP, 3 runs (84 atoms): 1,069 to 2,758 s each on 16 vCPUs (AMD EPYC, Intel Xeon).", "PBEsol relaxation in VASP (84 atoms): 167 s on 16 vCPUs (Intel Xeon).", "PBEsol force constants in VASP (84 atoms): 720 s on 16 vCPUs (AMD EPYC)."]}